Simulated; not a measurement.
{"formula": "BaSn6Bi2", "space_group": "C2/m", "property": "electric field gradients and quadrupole couplings", "method": {"name": "r²SCAN+rVV10", "program": "dft", "known_error": "In our tests on 74 crystals, 83 quadrupole couplings of various elements lay typically 10% from the measured ones, and within 25% four times in five, though small ones can be far off."}, "notes": ["The gradients are for atoms at rest. Vzz is the tensor's principal value of largest size. A coupling is the size of eQVzz/h, for the isotope's tabulated quadrupole moment Q (Stone, IAEA, INDC(NDS)-0833, 2021, and for Bi arXiv:2503.19488). A site's number counts its element's sites in the structure's order. The gradients are calculated with harder PAW data than usual, which can change the gradients at elements other than Bi by about a tenth.", "Spin–orbit coupling is left out, which can move the gradients at and beside Sn and Bi. In our tests it moved some heavy elements' by next to nothing, and Bi's in Bi₂Se₃ by over half."], "caution": "Some of these results are doubtful; see the notes after them.", "values": {"sites": {"Ba": {"Vzz_1e21_V_per_m2": 6.36, "asymmetry": 0.13, "isotope": "137Ba", "quadrupole_coupling_size_MHz": 36.3, "highest_NQR_line_MHz": 18.2}, "Sn1": {"Vzz_1e21_V_per_m2": -7.23, "asymmetry": 0.55}, "Sn2": {"Vzz_1e21_V_per_m2": -12.0, "asymmetry": 0.71}, "Bi": {"Vzz_1e21_V_per_m2": -33.2, "asymmetry": 0.71, "Vzz_axis": "at 59° to its shortest bond (to Sn)", "isotope": "209Bi", "quadrupole_coupling_size_MHz": 339, "highest_NQR_line_MHz": 54.1}}}, "structure": {"cell": {"a": 7.977, "b": 10.845, "c": 6.711, "beta": 103.07}, "sites": [["Ba", "2a", 0, 0, 0], ["Sn", "4h", 0, 0.1375, 0.5], ["Sn", "8j", 0.1784, 0.2821, 0.2152], ["Bi", "4i", 0.4586, 0, 0.2693]], "relaxed_in": "r²SCAN+rVV10", "starting_structure": "a calculated one from the Alexandria database"}, "ground_state": {"method": "r²SCAN+rVV10", "program": "dft", "energy_above_hull_meV_per_atom": 71, "magnetic_order": "none"}, "notes_on_the_results": {"notes": ["By Löwdin's projections, Bi's p orbital along the axis of Vzz holds 1.18 electrons, and the two across it 1.01 each on average. These counts move charge from anions to cations, so they compare only between sites with like neighbours, and to about 0.03 electron. In our tests an imbalance of under 0.2 electron followed the gradient poorly.", "At Ba, Sn1 and Sn2, a coarser mesh of k-points may change the gradient by up to a quarter, or by 0.04 × 10²¹ V/m² where it is small."]}, "run_times": {"this_property": ["r²SCAN+rVV10 single point with electric field gradients, 2 runs (9 atoms, 800 eV cutoff): 70 s (640 k-points) and 4.0 min (1,536 k-points) on 16 vCPUs.", "r²SCAN+rVV10 single point (9 atoms, 360 k-points): 13 s on 16 vCPUs (AMD EPYC).", "Together these used 85 vCPU-minutes."]}}